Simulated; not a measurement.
{"formula": "C5H6O3", "space_group": "P2_1/c", "property": "band gap", "method": {"name": "HSE06, without phonons or spin–orbit coupling, but for the values that name the coupling", "program": "dft", "known_error": "In our tests on crystals of molecules or rare-gas atoms, HSE06's gap was 2 to 4.6 eV narrower than our G₀W₀'s and 3.8 narrower than one measured band gap, though 0.3 above one edge of absorption."}, "notes": ["HSE06's band edges were sought on its k-mesh, at points where the ground state's bands lie at or near their edges, and where its own levels pointed to a narrower gap. So a place that symmetry doesn't fix is usually taken from those bands, and is only rough.", "Coordinates of k are in the reciprocal axes of the conventional cell."], "structure": {"cell": {"a": 8.689, "b": 5.239, "c": 11.586, "beta": 108.15}, "sites": [["C", "4e", 0.1335, 0.1771, 0.1333], ["C", "4e", 0.161, 0.218, 0.2675], ["C", "4e", 0.2018, 0.0518, 0.6284], ["C", "4e", 0.256, 0.0373, 0.7708], ["C", "4e", 0.3365, 0.0304, 0.5748], ["H", "4e", 0.0086, 0.1403, 0.0787], ["H", "4e", 0.1086, 0.5882, 0.088], ["H", "4e", 0.2133, 0.0298, 0.1164], ["H", "4e", 0.2171, 0.629, 0.3111], ["H", "4e", 0.3863, 0.0646, 0.8135], ["H", "4e", 0.4421, 0.7007, -0.0042], ["O", "4e", 0.1172, 0.1045, 0.3422], ["O", "4e", 0.3531, 0.6997, 0.0352], ["O", "4e", 0.4272, 0.2097, 0.5727]], "relaxed_in": "r²SCAN+rVV10", "starting_structure": "a measured one from the Crystallography Open Database"}, "values": {"band_gap_eV": 5.53, "gap_type": "indirect", "valence_top_at": "Γ", "conduction_bottom_at": "near k = (0.5, 0.44, 0)", "least_direct_gap_eV": 5.62, "least_direct_gap_at": "near k = (0, 0.29, 0)", "band_gap_with_spin_orbit_eV": 5.53}, "ground_state": {"method": "r²SCAN+rVV10", "program": "dft", "energy_above_hull_meV_per_atom": 239, "band_gap_eV": 4.22, "magnetic_order": "none"}, "notes_on_the_results": {"notes": ["Spin–orbit coupling doesn't change the gap in r²SCAN on this structure, and so is taken not to change HSE06's.", "The remaining notes are on the crystal's structure and ground state.", "Its volume ends 5% smaller than in the measured structure from which it began. The calculation leaves out thermal and zero-point expansion.", "Another structure of this formula, a measured one (COD 2214563) in space group P2_12_12_1, made of separate C₅H₆O₃ molecules whose atoms are bonded differently, lies 53 meV per atom below the crystal."]}, "run_times": {"this_property": ["HSE06 single point with band energies (56 atoms, 12 k-points, bands at 8 k-points): 24 s on 16 vCPUs (AMD EPYC).", "r²SCAN single point, 2 runs (56 atoms): 6 s (18 k-points) and 14 s (90 k-points) on 16 vCPUs (AMD EPYC).", "r²SCAN single point with band energies, 3 runs (56 atoms, 18 k-points): from 8 s (bands at 8 k-points) to 18 s (bands at 56 k-points) on 16 vCPUs (AMD EPYC), summing to 38 s.", "r²SCAN+SOC single point with band energies (56 atoms, 18 k-points, with a search for the band edges over many further k-points): 20 s on 16 vCPUs (AMD EPYC).", "Together these used 27 vCPU-minutes.", "Of these, the runs added for a study of the band edges with spin–orbit coupling (methods run: r²SCAN, r²SCAN+SOC) used 21 vCPU-minutes.", "A calculation may also rest on runs that weren't added for it."]}}